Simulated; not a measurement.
{"formula": "CsTbSiS4", "space_group": "P2_12_12_1", "property": "surface energy and band edges", "of": {"face": "(0 0 1)", "termination": "Cs, with S at 1.11 Å beneath it as cut"}, "method": {"name": "r²SCAN+rVV10 on a slab, with HSE06 for the band edges that are marked so", "program": "our DFT code", "known_error": "In our tests on ten faces, ionisation energies were on average 0.4 eV off in HSE06 and 0.8 in r²SCAN, and up to 1.1 and 1.7 too low (MgO), and seven faces' affinities 0.3 and 0.4 eV off on average, and up to 0.9 and 1.2; the surface energy is untested."}, "notes": ["The cut breaks 19.0 Cs–S (3.58 to 4.16 Å) bonds per nm², for the two new faces together.", "The band edges leave out the 4f levels of Tb, which may really lie in the gap and set the ionisation energy or the affinity.", "The slab is bare and stoichiometric. A learned potential (PET-OMat) chose its cut and starting positions, from which r²SCAN+rVV10 relaxed it, with its middle held. A reconstruction may have been missed.", "The remaining notes are on the crystal's structure and ground state.", "Tb is calculated as trivalent, with its 4f electrons held in the core, so their moment and levels are left out. Its PAW file is pslibrary's, regenerated with an added f projector that was set by agreement with VASP.", "The gap in r²SCAN+rVV10 is usually too narrow, but the 4f levels that are left out, above all Pr's and Tb's, can really lie inside a wide gap, and make the real one narrower still."], "values": {"surface_energy_J_per_m2": 0.26, "ionisation_energy_eV": 3.97, "electron_affinity_eV": 0.73, "ionisation_energy_hse06_eV": 4.35, "electron_affinity_hse06_eV": 0.46, "gap_at_face_eV": 3.23, "tensile_surface_stress_averaged_over_directions_N_per_m": 0.1, "outer_atoms_move_out_from_slab_middle_A": {"Cs": -0.18}}, "structure": {"cell": {"a": 6.318, "b": 6.667, "c": 17.575}, "sites": [["Cs", "4a", -0.0016, 0.01, 0.0315], ["Tb", "4a", 0.2072, 0.5177, 0.7281], ["Si", "4a", 0.2102, 0.0196, 0.3337], ["S", "4a", 0.0547, 0.5153, 0.0945], ["S", "4a", 0.0666, 0.7477, 0.8544], ["S", "4a", 0.1043, 0.246, 0.8456], ["S", "4a", 0.111, 0.0722, 0.2202]], "relaxed_in": "r²SCAN+rVV10", "starting_structure": "a measured one from the Crystallography Open Database", "slab": {"atoms": 56, "thickness_A": 35.2, "surface_cell": {"a": 6.32, "b": 6.67, "gamma": 90.0}}}, "ground_state": {"method": "r²SCAN+rVV10", "program": "our DFT code", "energy_above_hull_meV_per_atom": 0, "magnetic_order_without_4f_moments": "none"}, "run_times": {"this_property": ["The learned potential PET-OMat, first guess at the structure, which DFT may not use (28 atoms): 17 s on 4 vCPUs (Intel Xeon).", "The learned potential PET-OMat, screening and relaxations of candidate slabs, 4 runs: from 94 s (at most 128 atoms, 1 face) to 8.4 min (at most 128 atoms, 14 faces) on 16 vCPUs, summing to 22 min.", "Our DFT code, r²SCAN+rVV10 relaxation in a fixed cell, 7 runs (cell with vacuum): from 24 s (28 atoms, 9 k-points, 4 steps) to 2.0 min (84 atoms, 3 k-points, 7 steps) on 16 vCPUs (Intel Xeon), summing to 7.3 min.", "Our DFT code, r²SCAN+rVV10 single point, 10 runs: from 19 s (28 atoms, 12 k-points, cell with vacuum) to 3.7 min (84 atoms, 8 k-points, cell with vacuum) on 16 vCPUs (Intel Xeon), summing to 12 min.", "Our DFT code, r²SCAN+rVV10 single point, 2 runs (28 atoms): 28 s (4 k-points, cell with vacuum) and 42 s (24 k-points) on 4 vCPUs (Intel Xeon).", "Our DFT code, r²SCAN+rVV10 single point with band energies, 3 runs (cell with vacuum): from 1.8 min (56 atoms, 12 k-points, bands at 16 k-points) to 5.0 min (84 atoms, 8 k-points, bands at 14 k-points) on 16 vCPUs (Intel Xeon), summing to 12 min.", "Our DFT code, r²SCAN+rVV10 single point with band energies, 2 runs (28 atoms, bands at 1 k-point): 30 s (8 k-points) and 40 s (12 k-points) on 4 vCPUs (Intel Xeon).", "Our DFT code, HSE06 single point with band energies (28 atoms, 8 k-points, bands at 2 k-points): 3.1 min on 32 vCPUs (Intel Xeon).", "Our DFT code, HSE06 single point (28 atoms, 4 k-points, cell with vacuum): 2.7 min on 16 vCPUs (Intel Xeon).", "Our DFT code, HSE06 single point (56 atoms, 2 k-points, cell with vacuum): 33 min on 32 vCPUs (Intel Xeon).", "Together these used 34 vCPU-hours.", "These runs were for 4 cuts of its faces together."]}}